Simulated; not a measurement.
{"title": "First ligand exchange, on β-Si₃N₄(0001) with 6.0 NH₂ and 6.0 NH per nm²: Hf(MeCp)₂Me(OMe) binds at N–H and loses Me as CH₄", "sort": "first ligand exchange", "process": "Steps of this sort occur in a precursor's half-cycle of atomic layer deposition. These molecules and this surface are one of many combinations that were calculated for comparison, and need not be a working process.", "equation": "N–H* + Hf(MeCp)₂Me(OMe) → N–Hf(MeCp)₂(OMe)* + CH₄", "notation": "A star marks what is bound to the surface. MeCp is methylcyclopentadienyl, Me is methyl and OMe is methoxo.", "surface": "β-Si₃N₄(0001) with 6.0 NH₂ and 6.0 NH per nm²", "molecules": ["Hf(MeCp)₂Me(OMe), methoxo(methyl)bis(methylcyclopentadienyl)hafnium", "CH₄, methane"], "series": [{"series": "on several surfaces: Hf(MeCp)₂Me(OMe) binds at X–H and loses Me as CH₄", "what_changes": "the surface", "here": "β-Si₃N₄(0001) with 6.0 NH₂ and 6.0 NH per nm²"}, {"series": "on β-Si₃N₄(0001) with 6.0 NH₂ and 6.0 NH per nm²: M(MeCp)₂Me(OMe) binds at N–H and loses Me as CH₄", "what_changes": "the central atom M", "here": "Hf"}], "method": {"slab": "The slab was cut from the bulk crystal, with five atomic planes. Its lowest layers are held at the bulk's places, and their cut bonds are capped with H. Its top was annealed with the learned potential PET-MAD-S 1.6, and r²SCAN+rVV10 then chose among several forms. The cell has r²SCAN+rVV10's own lattice constants. The crystal's own narrow channels run straight through the slab, to its held back. For this record DFT relaxed all but the 60 held atoms of the slab's 159 (Si₄₅N₆₉H₄₅), in a periodic cell of 13.16 by 13.16 Å at 120° (1.50 nm²) that is 30 Å high.", "dft": "Plane-wave PAW DFT in our DFT code, with a cutoff of 540 eV (around which the plane waves fade out), the Γ point alone, Gaussian smearing of 0.01 eV and a dipole correction. Each gas is one molecule in a box, at the same cutoff. Structures were converged on r²SCAN+rVV10's own forces, to 0.03 eV/Å unless a doubt says otherwise, by our optimiser, in which a learned potential only chooses the next point. Each energy is then a single point with a search for lower electronic states, magnetic ones included. The values in HSE06-D3(BJ), rev-vdW-DF2, RPBE and ωB97M-V are such single points on r²SCAN+rVV10's structures, and not those methods' own minima or saddles. RPBE has no dispersion term, so can put a state that dispersion binds, as it does a large adsorbed molecule, far too high.", "search": "Paths were searched with the potential PET-MAD (PET-MAD-S 1.6, learned from r²SCAN without spin), with D3(BJ) added. From 9 choices of reacting atoms it relaxed 206 poses with the bonds half made, tried to climb from 32 of them to saddles, and drove the bonds from 20 other starts, and found 39 paths, repeats included. The choices were of these sorts: at an NH₂ bonded to one Si, with that group's own hydrogen; at an NH bonded to two Si, with that group's own hydrogen; at an NH₂ bonded to one Si, with the proton of a neighbour, an NH bonded to two Si; at an NH bonded to two Si, with the proton of a neighbour, an NH₂ bonded to one Si; at an NH bonded to two Si, with that group's own hydrogen, from a start that also touches an NH₂ bonded to one Si; at an NH₂ bonded to one Si, with that group's own hydrogen, from a start that also touches an NH bonded to two Si; at an NH₂ bonded to one Si, with that group's own hydrogen, from a start that also touches an NH₂ bonded to one Si. A second learned potential made 162 further searches for saddles and relaxed 200 poses of the adsorbed gas. The path that is given began as the second potential's proposal. 9 of the lowest paths were then tried in DFT. The record gives one that runs downhill from the gas if there is one, and otherwise the lowest, preferring those without side reactions. Each saddle has a negative curvature in DFT, and was followed down on both sides. A lower path, or another reaction altogether, may exist. Any barrier between the gas and the path's start wasn't searched for in DFT.", "zero_point_terms": "They are harmonic, from the vibrations of 13 atoms at and around the reacting bonds, with all the others held. Each is for r²SCAN+rVV10's own states, and needn't suit a method whose value is between others. None is given for a value whose free molecule isn't wholly among those atoms.", "warnings": "The optimiser's points go through the program's interface for dynamics, which can warn of a trajectory's energy whenever the search jumps to an unrelated structure. A real change of electronic state at a given structure shows against its single point, and is then listed as a doubt."}, "known_errors": ["This sort of step missed our check against measurements. Against 4 measured apparent activation energies, of silanes with silica's OH and of water with Al–CH₃, with zero-point terms added, r²SCAN+rVV10 was off by 0.27 eV on average (31% of their mean size), and too low in 2. On the same structures the error was 0.26 eV (30%) in HSE06-D3(BJ), 0.28 eV (33%) in rev-vdW-DF2, 0.48 eV (56%) in RPBE. Of 5 differences over 0.3 eV between those cases, r²SCAN+rVV10 had the right sign in 3, and was off by 0.45 eV (55%) on average. One reference was measured in supercritical CO₂, and one is our slope through two measured rates. No barrier of a metal precursor, or on a nitride, was checked. As a rough test of energies, one molecule's ligand exchanges in r²SCAN+rVV10 released this share of a whole cycle's measured heat, which includes the film's condensation: 72% for Al₂O₃.", "In 97 random steps of this kind, searched with one potential, a second search with twice the tries found a path more than 0.1 eV lower, or one with no barrier, in 16, where barriers averaged 0.9 eV. Three slower ones hadn't ended, and neither search can find a mechanism that wasn't among its routes.", "On our structures, mostly of non-metals, VASP's single points repeated 133 of r²SCAN+rVV10's barriers to 0.008 eV on average (1% of their mean size), and 159 reaction energies to 0.012 eV (1%). A finer k-mesh moved such values by under 0.01 eV on average (under 1%), and by 0.17 eV at most.", "Energies are electronic ones, extrapolated to no smearing, with no zero-point, thermal or entropy terms and no spin–orbit coupling. They hold for this slab and coverage, and the slab's size wasn't varied for this case."], "reacting_bonds": {"site_and_mechanism": "at an NH₂ bonded to one Si, with that group's own hydrogen, from a start that also touches an NH₂ bonded to one Si (as the search began, since a pair that it drew together doesn't meet on the path)", "bonds_to_form": ["H147–C187", "Hf160–N143"], "bonds_to_break": ["N143–H147", "Hf160–C187"], "pairs_that_the_search_drew_together": ["Hf160–N134"]}, "outcome": "Two saddles were found on the path.", "values": [{"quantity": "barrier", "definition": "The energy of saddle 2 less that of the adsorbed complex. It's the path's largest rise from a minimum to a later saddle. The path itself starts 0.25 eV above the latter, and no barrier between those two was calculated.", "eV": {"r²SCAN+rVV10": 1.56, "HSE06-D3(BJ)": 1.54, "rev-vdW-DF2": 1.58, "RPBE": 2.35, "ωB97M-V": 1.8}, "agreement": "The slab's 4 methods with dispersion span 0.26 eV, or 17% of r²SCAN+rVV10's value.", "zero_point_term_to_add_eV": {"r²SCAN+rVV10": -0.11}}, {"quantity": "saddle's energy from the gas", "definition": "The energy of saddle 2 less that of the reactants apart. It's negative where the saddle lies below the gas's level.", "eV": {"r²SCAN+rVV10": 0.79, "HSE06-D3(BJ)": 0.71, "rev-vdW-DF2": 0.93, "RPBE": 2.74, "ωB97M-V": 0.97}, "agreement": "The slab's 4 methods with dispersion agree on the sign, and span 0.26 eV, or 33% of r²SCAN+rVV10's value. RPBE, without dispersion, has the same sign as r²SCAN+rVV10."}, {"quantity": "reverse barrier", "definition": "The energy of saddle 2 less that of the path's end. It's the largest such rise on the way back from the path's end.", "eV": {"r²SCAN+rVV10": 2.13, "HSE06-D3(BJ)": 2.22, "rev-vdW-DF2": 2.11, "RPBE": 2.31, "ωB97M-V": 2.39}, "agreement": "The slab's 4 methods with dispersion span 0.28 eV, or 13% of r²SCAN+rVV10's value.", "zero_point_term_to_add_eV": {"r²SCAN+rVV10": -0.08}}, {"quantity": "largest rise", "definition": "Each method's own largest rise from one state to a later one, between the reactants and the products, among the states that it calculated. In r²SCAN+rVV10 it's from the adsorbed complex to saddle 2.", "eV": {"r²SCAN+rVV10": 1.56, "HSE06-D3(BJ)": 1.54, "rev-vdW-DF2": 1.58, "RPBE": 2.74, "ωB97M-V": 1.8}, "agreement": "The slab's 4 methods with dispersion span 0.26 eV, or 17% of r²SCAN+rVV10's value.", "zero_point_term_to_add_eV": {"r²SCAN+rVV10": -0.11}}, {"quantity": "adsorption energy", "definition": "The energy of the adsorbed complex less that of the reactants apart. It's negative where the gas binds, before it reacts. Only places near the reacting sites were searched.", "eV": {"r²SCAN+rVV10": -0.77, "HSE06-D3(BJ)": -0.83, "rev-vdW-DF2": -0.65, "RPBE": 0.4, "ωB97M-V": -0.83}, "agreement": "The slab's 4 methods with dispersion agree on the sign, and span 0.18 eV, or 23% of r²SCAN+rVV10's value. RPBE, without dispersion, has the opposite sign to r²SCAN+rVV10."}, {"quantity": "reaction energy", "definition": "The energy of the products apart less that of the reactants apart. It's negative where the step releases energy. The surface after was relaxed from this path's end, and may not be in its lowest form.", "eV": {"r²SCAN+rVV10": -1.18, "HSE06-D3(BJ)": -1.32, "rev-vdW-DF2": -1.03, "RPBE": 0.35, "ωB97M-V": -1.24}, "agreement": "The slab's 4 methods with dispersion agree on the sign, and span 0.29 eV, or 25% of r²SCAN+rVV10's value. RPBE, without dispersion, has the opposite sign to r²SCAN+rVV10."}, {"quantity": "reaction energy to the lowest product found", "definition": "The same equation's energy, to the lowest product of a separate search over sites and conformers, which a learned potential proposed and DFT relaxed. No path to that product was calculated. This case's series take this value. Its route or site, before it relaxed: at an NH₂ bonded to one Si, with that group's own hydrogen. In it N134 is bonded to H140, Si86 and Hf160.", "eV": {"r²SCAN+rVV10": -1.37, "HSE06-D3(BJ)": -1.48, "rev-vdW-DF2": -1.2, "RPBE": 0.1, "ωB97M-V": -1.43}, "agreement": "The slab's 4 methods with dispersion agree on the sign, and span 0.28 eV, or 20% of r²SCAN+rVV10's value. RPBE, without dispersion, has the opposite sign to r²SCAN+rVV10."}, {"quantity": "reaction energy before anything leaves", "definition": "The energy of the path's end less that of the reactants apart.", "eV": {"r²SCAN+rVV10": -1.34, "HSE06-D3(BJ)": -1.51, "rev-vdW-DF2": -1.18, "RPBE": 0.43, "ωB97M-V": -1.42}, "agreement": "The slab's 4 methods with dispersion agree on the sign, and span 0.33 eV, or 25% of r²SCAN+rVV10's value. RPBE, without dispersion, has the opposite sign to r²SCAN+rVV10."}, {"quantity": "desorption energy of what leaves", "definition": "The energy of the products apart less that of the path's end. It includes the surface's relaxation afterwards, and no barrier to it was searched for.", "eV": {"r²SCAN+rVV10": 0.17, "HSE06-D3(BJ)": 0.19, "rev-vdW-DF2": 0.15, "RPBE": -0.08, "ωB97M-V": 0.18}, "agreement": "The slab's 4 methods with dispersion agree on the sign, and span 0.04 eV, or 24% of r²SCAN+rVV10's value. RPBE, without dispersion, has the opposite sign to r²SCAN+rVV10.", "zero_point_term_to_add_eV": {"r²SCAN+rVV10": -0.04}}], "rate_constants": {"about": "log₁₀ of rates in s⁻¹ over one saddle at one site, by harmonic transition-state theory. Each takes its method's energies, and r²SCAN+rVV10's quantum vibrations of the atoms that the zero-point terms cover, with those under 50 cm⁻¹ raised to that. The spread is that of the methods with dispersion. It isn't the whole error, since tunnelling, other paths, anharmonic motion and the other atoms' entropy are left out. None is given where a barrier is too low for the theory, or from a molecule that the method binds by under 3kT. They haven't been checked against measurements, and aren't rates of growth or etching.", "tables": [{"of": "From the adsorbed complex over saddle 2. The molecule can desorb instead, so this doesn't rank gases by how readily they react.", "rates": [{"celsius": 100, "log10_per_second": {"r²SCAN+rVV10": -7.1, "HSE06-D3(BJ)": -6.9, "rev-vdW-DF2": -7.4, "RPBE": null, "ωB97M-V": -10.4}, "spread_in_decades": 3.5}, {"celsius": 200, "log10_per_second": {"r²SCAN+rVV10": -3.0, "HSE06-D3(BJ)": -2.8, "rev-vdW-DF2": -3.2, "RPBE": null, "ωB97M-V": -5.6}, "spread_in_decades": 2.8}, {"celsius": 300, "log10_per_second": {"r²SCAN+rVV10": -0.3, "HSE06-D3(BJ)": -0.1, "rev-vdW-DF2": -0.5, "RPBE": null, "ωB97M-V": -2.4}, "spread_in_decades": 2.3}, {"celsius": 400, "log10_per_second": {"r²SCAN+rVV10": 1.6, "HSE06-D3(BJ)": 1.7, "rev-vdW-DF2": 1.4, "RPBE": null, "ωB97M-V": -0.2}, "spread_in_decades": 1.9}]}, {"of": "Backwards from the path's end over saddle 2. The molecule can desorb instead, so this doesn't rank gases by how readily they react.", "rates": [{"celsius": 100, "log10_per_second": {"r²SCAN+rVV10": -16.9, "HSE06-D3(BJ)": -18.1, "rev-vdW-DF2": -16.7, "RPBE": null, "ωB97M-V": -20.4}, "spread_in_decades": 3.7}, {"celsius": 200, "log10_per_second": {"r²SCAN+rVV10": -11.2, "HSE06-D3(BJ)": -12.1, "rev-vdW-DF2": null, "RPBE": null, "ωB97M-V": -13.9}}, {"celsius": 300, "log10_per_second": {"r²SCAN+rVV10": null, "HSE06-D3(BJ)": -8.2, "rev-vdW-DF2": null, "RPBE": null, "ωB97M-V": null}}]}]}, "states": {"about": "All of these are r²SCAN+rVV10's, unless a key names another method. An atom's number is its place in the cell, and a bonded neighbour is any atom within about 1.3 times the sum of the covalent radii, which at a saddle can be a mere contact. Energies count from the surface before the step, with any arriving gas far away. An imaginary wavenumber is from DFT's curvature along a direction that the optimiser's model gave, so its size is a lower limit. Stiff vibrations are the harmonic ones above 1300 cm⁻¹, of the atoms around the reacting bonds alone. A slab's gap and edges are those of the whole thin slab at its k-points, surface states and underside included, so they aren't the material's own. Where a molecule has no bound empty level, its LUMO is a state of its box. The dipole is the whole cell's, and is positive where its positive end is on top.", "in_order": [{"state": "the surface before the step", "is": "a minimum", "lengths_Å": {"N143–H147": 1.01}, "stiff_vibrations_per_cm": [1533, 1538, 3522, 3522, 3624, 3625], "bonded_neighbours_Å": {"N134": "H140 1.01, H137 1.01, Si86 1.73", "N143": "H149 1.01, H147 1.01, Si89 1.73", "H147": "N143 1.01"}, "bader_charges_e": {"N134": -1.57, "N143": -1.57, "H147": 0.36}, "gap_eV": {"r²SCAN+rVV10": 3.73, "HSE06-D3(BJ)": 4.21}, "band_edges_from_the_vacuum_eV": {"r²SCAN+rVV10": {"highest_filled": -4.25, "lowest_empty": -0.52}, "HSE06-D3(BJ)": {"highest_filled": -4.84, "lowest_empty": -0.63}}, "dipole_e_Å": 0.76}, {"state": "the arriving gas", "is": "a molecule of HfC₁₄H₂₀O", "lengths_Å": {"Hf160–C187": 2.26}, "stiff_vibrations_per_cm": [1444, 1447, 2994, 3063, 3070], "bonded_neighbours_Å": {"Hf160": "O192 1.93, 11 C at 2.26 to 2.56", "C187": "H189 1.09, H190 1.09, H188 1.10, Hf160 2.26"}, "bader_charges_e": {"Hf160": 2.27, "C187": -0.44}, "homo_lumo_gap_eV": {"r²SCAN+rVV10": 4.43, "HSE06-D3(BJ)": 5.23}}, {"state": "the adsorbed complex", "is": "a minimum off the path, the lowest that was found with the gas whole, which may lie at another site", "energy_eV": -0.77, "lengths_Å": {"Hf160–C187": 2.26, "H188–H155": 2.07, "Hf160–H147": 3.27}, "bonded_neighbours_Å": {"H147": "N143 1.01", "H155": "N152 1.01", "Hf160": "O192 1.92, 11 C at 2.26 to 2.55", "C187": "H190 1.10, H188 1.10, H189 1.10, Hf160 2.26", "H188": "C187 1.10"}, "bader_charges_e": {"H147": 0.39, "H155": 0.39, "Hf160": 2.27, "C187": -0.44, "H188": -0.04, "sum over the atoms from the gas": 0.0}, "gap_eV": {"r²SCAN+rVV10": 3.2, "HSE06-D3(BJ)": 3.98}, "dipole_e_Å": 0.9}, {"state": "the path's start", "is": "a minimum", "energy_eV": -0.52, "lengths_Å": {"H147–C187": 2.87, "Hf160–N143": 4.11, "N143–H147": 1.01, "Hf160–C187": 2.26, "Hf160–N134": 5.77}}, {"state": "saddle 1", "is": "a saddle", "energy_eV": 0.2, "lengths_Å": {"H147–C187": 2.23, "Hf160–N143": 2.6, "N143–H147": 1.02, "Hf160–C187": 2.3, "Hf160–N134": 5.17}, "angles_deg": {"N143–H147–C187": 116, "Hf160–C187–H147": 77, "H147–N143–Hf160": 91, "C187–Hf160–N143": 70}, "imaginary_wavenumber_per_cm": 31, "bonded_neighbours_Å": {"N134": "H137 1.01, H140 1.01, Si86 1.72", "N143": "H147 1.02, H149 1.02, Si89 1.77, Hf160 2.60", "H147": "N143 1.02", "Hf160": "O192 1.98, 9 C at 2.30 to 2.81, N143 2.60", "C187": "H190 1.10, H189 1.10, H188 1.10, Hf160 2.30"}, "bader_charges_e": {"N134": -1.6, "N143": -1.56, "H147": 0.37, "Hf160": 2.34, "C187": -0.43}, "gap_eV": {"r²SCAN+rVV10": 3.4, "HSE06-D3(BJ)": 4.3}, "dipole_e_Å": 0.29, "other_bonds_since_the_reactants": "Hf160–C174 and Hf160–C175 parted"}, {"state": "intermediate 1", "is": "a minimum", "energy_eV": 0.16, "lengths_Å": {"H147–C187": 2.19, "Hf160–N143": 2.43, "N143–H147": 1.02, "Hf160–C187": 2.32, "Hf160–N134": 5.05}, "other_bonds_since_the_reactants": "Hf160–C174, Hf160–C175 and Hf160–C179 parted"}, {"state": "saddle 2", "is": "a saddle", "energy_eV": 0.79, "lengths_Å": {"H147–C187": 1.42, "Hf160–N143": 2.23, "N143–H147": 1.3, "Hf160–C187": 2.59, "Hf160–N134": 4.95}, "angles_deg": {"N143–H147–C187": 171, "Hf160–C187–H147": 54, "H147–N143–Hf160": 67, "C187–Hf160–N143": 68}, "imaginary_wavenumber_per_cm": 1248, "bonded_neighbours_Å": {"N134": "H137 1.01, H140 1.01, Si86 1.72", "N143": "H149 1.03, H147 1.30, Si89 1.75, Hf160 2.23", "H147": "N143 1.30, Hf160 2.09", "Hf160": "O192 1.92, H147 2.09, N143 2.23, 8 C at 2.38 to 2.82", "C187": "H190 1.09, H188 1.09, H189 1.10, Hf160 2.59"}, "bader_charges_e": {"N134": -1.59, "N143": -1.75, "H147": 0.36, "Hf160": 2.38, "C187": -0.44}, "gap_eV": {"r²SCAN+rVV10": 3.28, "HSE06-D3(BJ)": 4.13}, "dipole_e_Å": 0.34, "other_bonds_since_the_reactants": "Hf160–C174, Hf160–C175 and Hf160–C179 parted"}, {"state": "the path's end", "is": "a minimum", "energy_eV": -1.34, "lengths_Å": {"H147–C187": 1.09, "Hf160–N143": 2.1, "N143–H147": 5.56, "Hf160–C187": 5.67, "Hf160–N134": 4.97}, "bonded_neighbours_Å": {"N134": "H137 1.01, H140 1.01, Si86 1.72", "N143": "H149 1.03, Si89 1.73, Hf160 2.10", "H147": "C187 1.09", "Hf160": "O192 1.95, N143 2.10, 10 C at 2.48 to 2.60", "C187": "H188 1.09, H147 1.09, H189 1.09, H190 1.09"}, "bader_charges_e": {"N134": -1.6, "N143": -1.81, "H147": 0.0, "Hf160": 2.37, "C187": 0.0}, "gap_eV": {"r²SCAN+rVV10": 3.5, "HSE06-D3(BJ)": 4.16}, "dipole_e_Å": 0.77}, {"state": "the surface after the step", "is": "a minimum", "lengths_Å": {"Hf160–N143": 2.1, "Hf160–N134": 4.97}, "stiff_vibrations_per_cm": [1550, 3281, 3493, 3618], "bonded_neighbours_Å": {"N134": "H137 1.01, H140 1.01, Si86 1.72", "N143": "H149 1.03, Si89 1.73, Hf160 2.10", "Hf160": "O192 1.95, N143 2.10, 10 C at 2.48 to 2.60"}, "bader_charges_e": {"N134": -1.6, "N143": -1.81, "Hf160": 2.37}, "gap_eV": {"r²SCAN+rVV10": 3.49, "HSE06-D3(BJ)": 4.2}, "band_edges_from_the_vacuum_eV": {"r²SCAN+rVV10": {"highest_filled": -4.22, "lowest_empty": -0.73}, "HSE06-D3(BJ)": {"highest_filled": -4.8, "lowest_empty": -0.61}}, "dipole_e_Å": 0.78}, {"state": "the leaving gas", "is": "a molecule of CH₄", "lengths_Å": {"H147–C187": 1.09}, "bonded_neighbours_Å": {"H147": "C187 1.09", "C187": "H190 1.09, H147 1.09, H188 1.09, H189 1.09"}, "bader_charges_e": {"H147": 0.0, "C187": 0.02}, "homo_lumo_gap_eV": {"r²SCAN+rVV10": 9.74, "HSE06-D3(BJ)": 10.18}}]}, "structures": {"about": "Positions in Å of the reacting groups and the atoms that hold them, with the vacuum along +z. The slab is periodic in its plane, so two bonded atoms may be printed a cell apart. The minima and saddles are r²SCAN+rVV10's.", "the path's start": "Si86 1.54 9.81 13.03; Si89 3.90 11.62 13.02; N134 2.09 8.95 14.43; H137 1.95 9.45 15.30; H140 1.79 7.99 14.51; N143 4.36 12.54 14.40; H147 4.02 12.24 15.30; H149 5.33 12.81 14.46; Hf160 3.67 12.78 18.44; C161 1.82 11.52 19.62; C162 2.87 10.58 19.38; C163 3.64 9.82 20.41; C164 2.95 10.39 17.98; C165 2.00 11.23 17.36; C166 1.30 11.93 18.38; H167 1.51 11.86 20.59; H168 3.54 10.27 21.40; H169 4.71 9.77 20.17; H170 3.28 8.79 20.48; H171 3.65 9.75 17.47; H172 1.86 11.34 16.29; H173 0.51 12.65 18.22; C174 5.48 13.42 20.07; C175 5.33 14.55 19.23; C176 6.33 15.07 18.25; C177 4.03 15.07 19.47; C178 3.40 14.28 20.45; C179 4.30 13.25 20.82; H180 6.35 12.78 20.10; H181 7.09 14.32 18.03; H182 6.84 15.96 18.64; H183 5.86 15.35 17.30; H184 3.60 15.93 18.97; H185 2.40 14.43 20.84; H186 4.12 12.48 21.55; C187 2.79 14.24 16.96; H188 3.54 14.96 16.63; H189 2.43 13.73 16.06; H190 1.95 14.80 17.38; C191 6.24 11.38 17.01; O192 5.16 12.16 17.39; H193 7.11 11.57 17.65; H194 6.52 11.60 15.97; H195 6.00 10.31 17.07", "saddle 1": "Si86 1.54 9.80 13.03; Si89 3.90 11.60 13.04; N134 2.06 8.91 14.40; H137 1.93 9.35 15.30; H140 1.77 7.94 14.42; N143 4.56 12.36 14.50; H147 4.31 13.34 14.48; H149 5.57 12.37 14.37; Hf160 4.76 12.41 17.10; C161 3.37 11.27 18.89; C162 4.16 10.26 18.27; C163 5.17 9.39 18.94; C164 3.73 10.16 16.93; C165 2.69 11.09 16.72; C166 2.45 11.77 17.93; H167 3.44 11.59 19.91; H168 5.85 9.95 19.58; H169 5.76 8.84 18.20; H170 4.67 8.65 19.58; H171 4.15 9.49 16.19; H172 2.23 11.31 15.76; H173 1.75 12.57 18.09; C174 7.30 13.15 19.10; C175 7.27 14.21 18.18; C176 8.45 14.78 17.46; C177 5.94 14.65 18.07; C178 5.14 13.85 18.94; C179 6.00 12.91 19.56; H180 8.18 12.58 19.37; H181 9.32 14.12 17.53; H182 8.75 15.75 17.88; H183 8.25 14.94 16.40; H184 5.60 15.49 17.48; H185 4.13 14.08 19.25; H186 5.72 12.19 20.31; C187 3.49 14.20 16.38; H188 4.05 14.90 15.75; H189 2.61 13.88 15.81; H190 3.12 14.79 17.22; C191 7.62 11.08 16.84; O192 6.47 11.73 16.38; H193 8.39 11.81 17.12; H194 8.03 10.43 16.07; H195 7.42 10.47 17.74", "saddle 2": "Si86 1.54 9.80 13.03; Si89 3.93 11.59 13.09; N134 2.03 8.88 14.40; H137 1.81 9.28 15.30; H140 1.74 7.91 14.36; N143 4.62 12.32 14.52; H147 4.04 13.25 15.21; H149 5.50 12.73 14.19; Hf160 4.96 12.12 16.71; C161 3.76 11.23 18.74; C162 4.39 10.13 18.10; C163 5.45 9.25 18.67; C164 3.77 9.98 16.83; C165 2.76 10.98 16.71; C166 2.76 11.74 17.89; H167 4.02 11.60 19.72; H168 6.15 9.82 19.28; H169 6.01 8.75 17.88; H170 5.01 8.48 19.30; H171 4.03 9.25 16.08; H172 2.19 11.18 15.82; H173 2.14 12.60 18.10; C174 7.85 13.38 18.85; C175 7.75 14.24 17.72; C176 8.92 14.88 17.03; C177 6.40 14.43 17.44; C178 5.63 13.67 18.39; C179 6.57 13.03 19.26; H180 8.77 13.02 19.28; H181 9.78 14.20 16.98; H182 9.24 15.77 17.57; H183 8.68 15.17 16.01; H184 5.99 15.11 16.70; H185 4.65 13.97 18.74; H186 6.33 12.40 20.10; C187 3.51 14.18 16.14; H188 3.85 15.07 15.59; H189 2.45 14.03 15.91; H190 3.55 14.45 17.19; C191 7.97 10.85 16.86; O192 6.70 11.32 16.54; H193 8.66 11.69 17.01; H194 8.36 10.23 16.05; H195 7.96 10.27 17.79", "the path's end": "Si86 1.53 9.79 13.01; Si89 3.92 11.60 13.11; N134 2.00 8.83 14.36; H137 1.77 9.18 15.27; H140 1.73 7.86 14.27; N143 4.44 12.41 14.55; H147 0.00 15.27 16.28; H149 5.30 12.90 14.27; Hf160 4.59 12.41 16.64; C161 3.45 11.19 18.58; C162 4.21 10.20 17.93; C163 5.31 9.39 18.52; C164 3.70 10.06 16.62; C165 2.59 10.94 16.48; C166 2.43 11.63 17.69; H167 3.60 11.54 19.59; H168 5.87 9.95 19.27; H169 6.00 9.04 17.76; H170 4.90 8.50 19.02; H171 4.08 9.39 15.86; H172 2.04 11.11 15.56; H173 1.68 12.38 17.90; C174 5.11 14.19 18.46; C175 5.77 14.64 17.29; C176 7.25 14.81 17.16; C177 4.78 14.91 16.32; C178 3.51 14.66 16.90; C179 3.72 14.25 18.23; H180 5.60 13.88 19.37; H181 7.78 14.12 17.81; H182 7.54 15.83 17.45; H183 7.58 14.65 16.14; H184 4.96 15.28 15.32; H185 2.55 14.78 16.42; H186 2.95 13.99 18.95; C187 -0.23 15.32 17.34; H188 0.67 15.59 17.89; H189 -0.99 16.07 17.51; H190 -0.59 14.35 17.68; C191 7.63 11.40 17.35; O192 6.43 11.80 16.78; H193 8.46 12.04 17.03; H194 7.89 10.37 17.06; H195 7.59 11.43 18.45"}, "run_times": ["search for the step's paths with the learned potential PET-MAD and D3(BJ) (195 atoms): 15,082 s on 16 vCPUs (AMD EPYC).", "first guesses at the step's saddles with the learned potential PET-MAD and D3(BJ) (195 atoms): 1,239 s on 16 vCPUs (AMD EPYC).", "searches for saddles and their ends with a learned potential, and not DFT, 3 runs (195 atoms): 45 to 499 s each on one shared H100.", "turning groups about their bonds, with no energies: 4 s on 4 vCPUs (AMD EPYC).", "relaxations with a learned potential, and not DFT, 2 runs (190 to 195 atoms): 39 to 85 s each on one shared H100.", "checks of the proposed structures with the learned potential PET-MAD and D3(BJ), 2 runs (195 atoms): 106 to 1,837 s each on 8 vCPUs (AMD EPYC).", "r²SCAN+rVV10 relaxation in our DFT code, with the learned potential PET-MAD choosing the steps, 10 runs (159 to 195 atoms): 55 to 382 s each on 16 vCPUs (AMD EPYC, Intel Xeon).", "r²SCAN+rVV10 single point in our DFT code, with a search for lower electronic states, 15 runs (159 to 195 atoms): 110 to 241 s each on 16 vCPUs (AMD EPYC, Intel Xeon).", "r²SCAN+rVV10 relaxation of a molecule in our DFT code, with the learned potential PET-MAD choosing the steps (36 atoms): 151 s on 16 vCPUs (AMD EPYC).", "r²SCAN+rVV10 single point of a molecule in our DFT code, with a search for lower electronic states (36 atoms): 60 s on 16 vCPUs (AMD EPYC).", "r²SCAN+rVV10 search for saddles and their ends in our DFT code, with the learned potential PET-MAD choosing the steps, 3 runs (195 atoms): 1,768 to 2,805 s each on 16 vCPUs (AMD EPYC).", "search for the lowest product with the learned potential PET-MAD and D3(BJ) (195 atoms): 1,079 s on 16 vCPUs (AMD EPYC).", "r²SCAN+rVV10 relaxation of a molecule in our DFT code, with the learned potential PET-MAD choosing the steps, 2 runs (5 atoms): 16 to 48 s each on 8 vCPUs (AMD EPYC, Intel Xeon).", "r²SCAN+rVV10 single point of a molecule in our DFT code, with a search for lower electronic states, 2 runs (5 atoms): 24 to 47 s each on 8 vCPUs (AMD EPYC, Intel Xeon).", "rev-vdW-DF2 single point in our DFT code, with a search for lower electronic states, 2 runs (159 to 190 atoms): 43 to 176 s each on 16 vCPUs (AMD EPYC, Intel Xeon).", "RPBE single point in our DFT code, with a search for lower electronic states, 2 runs (159 to 190 atoms): 31 to 60 s each on 16 vCPUs (AMD EPYC).", "HSE06-D3(BJ) single point in our DFT code, with a search for lower electronic states (190 atoms): 20 s on one H200.", "ωB97M-V single point in our DFT code, with a search for lower electronic states, 2 runs (159 to 190 atoms): 26 to 30 s each on one H200.", "rev-vdW-DF2 single point of a molecule in our DFT code, with a search for lower electronic states (36 atoms): 38 s on 16 vCPUs (AMD EPYC).", "RPBE single point of a molecule in our DFT code, with a search for lower electronic states (36 atoms): 26 s on 16 vCPUs (AMD EPYC).", "HSE06-D3(BJ) single point of a molecule in our DFT code, with a search for lower electronic states (36 atoms): 12 s on one H200.", "ωB97M-V single point of a molecule in our DFT code, with a search for lower electronic states (36 atoms): 20 s on one H200.", "rev-vdW-DF2 single point of a molecule in our DFT code, with a search for lower electronic states (5 atoms): 19 s on 8 vCPUs (AMD EPYC).", "RPBE single point of a molecule in our DFT code, with a search for lower electronic states (5 atoms): 10 s on 8 vCPUs (AMD EPYC).", "HSE06-D3(BJ) single point of a molecule in our DFT code, with a search for lower electronic states (5 atoms): 17 s on 8 vCPUs (AMD EPYC).", "ωB97M-V single point of a molecule in our DFT code, with a search for lower electronic states (5 atoms): 50 s on 8 vCPUs (AMD EPYC).", "HSE06-D3(BJ) single point in our DFT code, with a search for lower electronic states (159 atoms): 17 s on one H100.", "rev-vdW-DF2 single points on 5 structures in our DFT code, with a search for lower electronic states (195 atoms): 513 s on 16 vCPUs (AMD EPYC).", "RPBE single points on 5 structures in our DFT code, with a search for lower electronic states (195 atoms): 355 s on 16 vCPUs (AMD EPYC).", "HSE06-D3(BJ) single points on 5 structures in our DFT code, with a search for lower electronic states (195 atoms): 79 s on one H200.", "ωB97M-V single points on 5 structures in our DFT code, with a search for lower electronic states (195 atoms): 184 s on one H200.", "r²SCAN+rVV10 force constants by finite differences in our DFT code, 7 runs (36 to 195 atoms): 378 to 1,295 s each on 16 vCPUs (AMD EPYC, Intel Xeon).", "r²SCAN+rVV10 force constants by finite differences in our DFT code (5 atoms): 90 s on 8 vCPUs (AMD EPYC)."]}